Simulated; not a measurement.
{"formula": "Y3RhSi2", "space_group": "Pnma", "property": "magnetic ground state among collinear orders", "method": {"name": "r²SCAN", "program": "dft", "known_error": "On metals with no moment on V to Ni or in an f shell in our tests, it told rightly whether a magnet has a net moment or is an antiferromagnet in 4 of 7, gave moments to 7 of 18 that have no magnetic order, and made weak magnets' moments several times too large. Its competing phases and elements may have used any of our builds. Put on one zero, their energies agreed within 0.13 meV per atom in nine of ten, but about one magnetic run in fifty ended in another state."}, "notes": ["The moments are spins alone, and a site's is that within a sphere whose radius is about 0.4 of its atom's shortest bond.", "A label such as Y1 counts that element's sites, in the structure's order.", "The polarisation is averaged over about 0.1 eV."], "caution": "Some of these results are doubtful; see the notes after them.", "structure": {"cell": {"a": 11.533, "b": 4.158, "c": 11.314}, "sites": [["Y", "4c", 0.0569, 0.25, 0.1261], ["Y", "4c", 0.2166, 0.25, 0.8016], ["Y", "4c", 0.3808, 0.25, 0.0567], ["Rh", "4c", 0.1298, 0.25, 0.3671], ["Si", "4c", 0.3062, 0.25, 0.496], ["Si", "4c", 0.4816, 0.25, 0.8122]], "relaxed_in": "r²SCAN", "starting_structure": "a calculated one from the Alexandria database"}, "values": {"magnetic_order": "ferromagnetic", "kind_of_order_is_decided_in_this_method": false, "net_moment_μB_per_formula_unit": 0.47, "magnetisation_T": 0.041, "site_moments_μB": {"Y1": 0.04, "Y2": 0.05, "Y3": 0.07}, "spin_polarisation_at_fermi_level_percent": 40, "list_of_orders": [{"order": "parallel spins", "energy_meV_per_magnetic_atom": 0}, {"order": "no moments", "energy_meV_per_magnetic_atom": 11.0}]}, "ground_state": {"method": "r²SCAN", "program": "dft", "energy_above_hull_meV_per_atom": 16}, "notes_on_the_results": {"notes": ["By their coarse meshes of k-points, the list's energies can be several meV off.", "The magnetic order is undecided, since a rougher run with opposed spins, which are slight within the atomic spheres, ended near or below parallel spins and wasn't followed up. The values are for the lowest of the other states. DFT often gives a metal weak moments that the real one lacks, so this one's may not be real.", "No state is clearly lower than this one, of those found from ten collinear starts. The list's distances and energies, per Y, are from rougher runs with fewer k-points, on the structure relaxed from parallel spins. With the two compared states relaxed and with the full k-points, the best other state lies 8.6 meV per Y higher. One rougher run, whose opposed spins are slight within the atomic spheres, ended 3.8 meV per Y above parallel spins, and isn't counted among the other states. So parallel spins may lead by less or not at all."]}}